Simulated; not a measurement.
{"formula": "CsAgZnI4", "space_group": "P2_1/m", "property": "relaxed structure and formation energy", "method": {"name": "r²SCAN+rVV10", "program": "our DFT code"}, "notes": ["The values with spin–orbit coupling rest on a further run, with no atom moved. All the others leave it out. In our tests on six compounds, our DFT code and VASP differed by 0.01 eV per atom on average in the coupling's effect on the formation energy.", "The hull is built from a list of measured and predicted phases of these elements, in the same method. Most of those were relaxed by a learned potential and then loosely by DFT, which in a few left the potential's cell as it was.", "In our tests the cohesive energies of 22 transition metals missed by 0.4 eV per atom on average, and a compound carries its elements' errors in proportion.", "A label such as I1 counts that element's sites, in the structure's order.", "The formation energy is relative to bcc Cs, fcc Ag, hcp Zn and solid I₂.", "Our list of phases has no other structure of this formula, so none was compared.", "r²SCAN+rVV10 puts Cu's and Ag's filled d levels too high, so such a compound's gap is typically 1 to 2 eV too narrow, and can close.", "With spin–orbit coupling a gap in r²SCAN+rVV10 is usually too narrow, so it needn't be nearer the real one than the gap without."], "caution": "Some of these results are doubtful; see the notes after them.", "structure": {"cell": {"a": 6.908, "b": 8.163, "c": 10.147, "beta": 107.32}, "sites": [["Cs", "2e", 0.2523, 0.25, 0.0714], ["Ag", "2e", 0.2884, 0.25, 0.635], ["Zn", "2e", 0.824, 0.25, 0.68], ["I", "2e", 0.522, 0.25, 0.456], ["I", "2e", 0.666, 0.25, 0.8904], ["I", "4f", 0.0617, -0.0059, 0.7152]], "relaxed_in": "r²SCAN+rVV10", "before_relaxation": {"source": "a calculated one from the Alexandria database", "space_group": "P2_1/m", "cell": {"a": 7.189, "b": 8.706, "c": 10.448, "beta": 105.71}, "sites": [["Cs", "2e", 0.2444, 0.25, 0.0824], ["Ag", "2e", 0.305, 0.25, 0.6766], ["Zn", "2e", 0.8154, 0.25, 0.6922], ["I", "2e", 0.5136, 0.25, 0.4848], ["I", "2e", 0.6653, 0.25, 0.9046], ["I", "4f", 0.05, 0.0105, 0.7208]]}}, "values": {"formation_energy_eV_per_atom": -0.875, "energy_above_hull_meV_per_atom": 27, "cohesive_energy_eV_per_atom": 2.51, "band_gap_eV": 3.08, "gap_is_direct": true, "least_direct_gap_eV": 3.08, "density_g_per_cm3": 4.95, "volume_Å3_per_atom": 39.02, "magnetic_order": "none", "formation_energy_with_spin_orbit_eV_per_atom": -0.86, "band_gap_with_spin_orbit_eV": 2.92, "least_direct_gap_with_spin_orbit_eV": 2.92, "dimensions_of_bonding": 3, "is_polar": false, "nearest_neighbours_Å": {"Zn–I": 2.59, "Ag–I": 2.77, "Cs–I": 3.79}, "neighbours": {"Cs": "9 I at 3.79 to 4.12 Å", "Ag": "4 I (1 at 2.77, 2 at 2.87 and 1 at 3.08 Å) and 1 Zn at 3.37 Å [AgI₄, with angles of 92, 93, 99 and 131°]", "Zn": "4 I (1 at 2.59, 2 at 2.61 and 1 at 2.67 Å) and 1 Ag at 3.37 Å [ZnI₄ tetrahedron, angles 106 to 115°]", "I1": "1 Zn at 2.59 Å, 1 Ag at 2.77 Å (Zn–I–Ag 84°) and 1 Cs at 3.79 Å", "I2": "1 Zn at 2.67 Å, 1 Ag at 3.08 Å (Zn–I–Ag 77°) and 4 Cs (1 at 3.83, 1 at 3.92 and 2 at 4.12 Å)", "I3": "1 Zn at 2.61 Å, 1 Ag at 2.87 Å (Zn–I–Ag 76°) and 2 Cs at 4.02 and 4.04 Å"}, "lowest_mixture_of_other_formulas": [{"formula": "Cs2ZnI4", "space_group": "P2_1/m", "share_of_atoms": 0.5, "formation_energy_eV_per_atom": -1.361, "structure_is_by_analogy": true}, {"formula": "AgI", "space_group": "P6_3mc", "share_of_atoms": 0.286, "formation_energy_eV_per_atom": -0.269, "structure_is_from": "the Materials Project"}, {"formula": "ZnI2", "space_group": "I4_1/acd", "share_of_atoms": 0.214, "formation_energy_eV_per_atom": -0.673, "structure_is_from": "the Materials Project"}], "energy_above_that_mixture_meV_per_atom": 27}, "notes_on_the_results": {"notes": ["DFT reaches this structure both by itself and after a learned potential has taken the relaxation's first steps. No distortion of lower symmetry was looked for, except any that an order of spins or orbitals brings, so the crystal may be unstable against one.", "The crystal's relaxation moved far from the starting structure.", "Through its 4 I, Ag shares edges with 2 Zn. Through its 4 I, Zn shares edges with 2 Ag. That count leaves out Cs.", "No moments survive from a start with parallel spins.", "The band gap is direct, at Γ."], "on_the_method": {"known_error": "On compounds with a large volume per atom in our tests, it missed measured formation enthalpies by 0.06 eV per atom and volumes by 1.7% on average. Its competing phases and elements may have used any of our builds. Put on one zero, their energies agreed within 0.13 meV per atom in nine of ten, but about one magnetic run in fifty ended in another state."}}, "run_times": {"relaxation_and_ground_state": ["The learned potential PET-MAD, first guess at the structure, which DFT may not use (14 atoms): 17 s on 4 vCPUs (AMD EPYC).", "Our DFT code, r²SCAN+rVV10 single point, 2 runs (14 atoms, spin-polarised): 6 s (24 k-points) and 24 s (20 k-points) on 16 vCPUs.", "Our DFT code, r²SCAN+rVV10 single point (14 atoms, 12 k-points): 19 s on 4 vCPUs (Intel Xeon).", "Our DFT code, r²SCAN+rVV10 relaxation, 4 runs (14 atoms): from 4 s (12 k-points, 2 steps) to 18 s (24 k-points, 8 steps) on 16 vCPUs, summing to 52 s.", "Our DFT code, r²SCAN+rVV10 single point with band energies, 2 runs (14 atoms, 24 k-points): 8 s (bands at 10 k-points) and 28 s (bands at 51 k-points) on 16 vCPUs (Intel Xeon).", "Our DFT code, r²SCAN+rVV10+SOC single point with band energies, 2 runs (14 atoms, 12 k-points): 25 s (bands at 12 k-points) and 33 s (with a search for the band edges over many further k-points) on 16 vCPUs (Intel Xeon).", "Together these used 49 vCPU-minutes."]}}